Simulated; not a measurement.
{"formula": "Ca2GaTcO6", "space_group": "P2_1/c", "property": "orbital make-up of the electronic states", "method": {"name": "r²SCAN, with Löwdin's projections of the states", "program": "our DFT code", "known_error": "In our tests on 61 crystals, our DFT code and VASP agreed within 0.05 eV on a centre and 1 point on a share nine times in ten, but another choice of orbitals often changes a share by 10 to 60% of itself, and typically moves a centre by 0.1 eV, or by 0.3 for an early metal's d and 0.7 for a metal's p."}, "notes": ["Our DFT code projects the states on free atoms' orbitals, made orthogonal by Löwdin's method, and our own script averages over energy, so counts and shares are approximate.", "A shell's centre is the mean energy of the middle 80% of its filled states, over all its element's atoms, and its marks are the means around their 10% and 90% points. Its count includes its share of the bonds, so a formally empty shell has one too.", "What a shell has below the lowest energy that is counted, as in the 2s bands of N, O and F, is left out, so its count can be short.", "Energies are from the Fermi level, and states are counted down to −12 eV, or −17 for Ga 4s. A shell may have gaps between its marks, so its centre is a mean and needn't be a level. Weight in a distant band can pull a mark far out, and the centre too.", "Densities of states are of both spins, and are converged to about 5%, except beside narrow peaks and in dips. Those at the Fermi level are averaged over about 0.1 eV, so beside a steep edge they take in its tail.", "The rest of the states lies in shells that aren't named, such as most elements' outer s, or in no orbital, as between the atoms. Most metals' empty p shells aren't projected on, so their neighbours' counts and shares take in part of that weight.", "The empty d shell of Ca is projected on for the shares, and not for the counts.", "The d shell of Ca is wide enough to take in part of the neighbours' states, so its weight at the Fermi level can be too high.", "The remaining notes are on the crystal's structure and ground state.", "Without a U, r²SCAN can turn an insulating oxide or halide with moments into a metal.", "r²SCAN can give a metal moments that are too large, or that the real one lacks, and can choose the wrong order."], "structure": {"cell": {"a": 5.361, "b": 5.474, "c": 9.282, "beta": 124.84}, "sites": [["Ca", "4e", 0.2364, 0.0482, 0.7482], ["Ga", "2a", 0, 0, 0], ["Tc", "2d", 0.5, 0, 0.5], ["O", "4e", 0.1583, 0.208, 0.4546], ["O", "4e", 0.2577, 0.7094, 0.4577], ["O", "4e", 0.334, 0.0216, 0.2514]], "relaxed_in": "r²SCAN", "starting_structure": "a calculated one from the Alexandria database"}, "values": {"filled_shells": {"Ga 4s": {"electrons_per_atom": 0.5, "centre_eV": -7.64, "lower_mark_eV": -8.2, "upper_mark_eV": -4.8}, "Ga 4p": {"electrons_per_atom": 0.7, "centre_eV": -5.46, "lower_mark_eV": -6.7, "upper_mark_eV": -3.0}, "Tc 4d": {"electrons_per_atom": 4.6, "centre_eV": -4.44, "lower_mark_eV": -6.8, "upper_mark_eV": -0.2}, "O 2p": {"electrons_per_atom": 5.1, "centre_eV": -3.64, "lower_mark_eV": -6.3, "upper_mark_eV": -2.0}}, "states_at_the_fermi_level_per_eV_per_atom": 0.2, "mean_states_per_eV_per_atom_in_ranges_from_the_fermi_level": {"−1.5 to 0 eV": 0.13, "−0.3 to 0 eV": 0.41, "0 to 0.3 eV": 0.2, "0 to 1.5 eV": 0.13}, "shares_at_the_fermi_level_percent": {"Tc 4d": 52, "O 2p": 41, "Ca 3d": 2, "Ga 4s": 1, "Ga 4p": 1, "the rest": 2}, "states_at_the_fermi_level_per_eV_per_atom_of_its_element": {"Ca 3d": 0.025, "Ga 4s": 0.019, "Ga 4p": 0.012, "Tc 4d": 1.06, "O 2p": 0.14}}, "ground_state": {"method": "r²SCAN", "program": "our DFT code", "energy_above_hull_meV_per_atom": 18, "magnetic_order": "ferromagnetic"}, "notes_on_the_results": {"notes": ["Within 1.5 eV of the Fermi level the density of states, per eV and atom and averaged over about 0.1 eV, is highest (0.46) at −0.30 eV. It stays above half of that from −0.47 to −0.03 eV. Unaveraged, it is under 0.002, as in a gap or a very light band, from about −1.77 to −0.62 eV."]}, "run_times": {"this_property": ["Our DFT code, r²SCAN single point with density of states, 2 runs (20 atoms, 245 k-points, 1,296-point k-mesh for the density of states, spin-polarised): 3.4 to 4.2 min each on 16 vCPUs (Intel Xeon).", "Of these, the runs added for the analysis of the shells (methods run: r²SCAN) used 67 vCPU-minutes.", "Of these, the runs added for the analysis of the Fermi level (methods run: r²SCAN) used 54 vCPU-minutes.", "A calculation may also rest on runs that weren't added for it."]}}